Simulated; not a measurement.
{"property": "XPS core-level shifts at a defect", "host": "monoclinic ZrO₂", "formula": "ZrO2", "space_group": "P2_1/c", "defect": "Al on a site of Zr next to a vacancy of O", "symbol": "Al_Zr–v_O(+1)", "charge": 1, "series": ["Core-level shifts of Al in monoclinic ZrO₂", "Core-level shifts of the host's atoms around a guest on a site of Zr next to a vacancy of O in monoclinic ZrO₂"], "method": "Every value is calculated by DFT, and not measured, in the plane-wave PAW program VASP 6.6.1. The cell has 144 sites, on a lattice from r²SCAN in our DFT code, with one mean-value k-point, a cutoff of 410 eV and the PAW files Al_GW, O and Zr_sv. The start is the lowest state of this charge in an earlier search of many sites, shapes and spins, in r²SCAN and HSE06. Its relaxation is in the meta-GGA r²SCAN, as a closed shell. That state's bonds, charges and core levels are used to choose at most three atoms, within 5.5 Å of the defect. On that structure, r²SCAN, the screened hybrid HSE06 and the GGA PBEsol give each one's binding energy as the difference of two total energies (ΔSCF), without and with a whole core hole. Its electron leaves the cell, the valence electrons relax, and the atoms and the other core electrons are held. The hole has no spin, and there is no spin–orbit coupling. Such an energy holds a constant of the PAW file, so only its shift is given, from a reference in the same supercell. Our own code aligns each cell with the perfect one by its far atoms' core levels, and takes out the potential of a charged defect's images, as Kumagai and Oba's point charges (Phys. Rev. B 89, 195205) in the crystal's calculated static permittivity. Bader charges are from critic2, with the smooth valence density summed in the whole density's basins, so they can differ from all-electron ones. The warm-ups start from neutral atoms' density, which in a charged cell draws a harmless warning from VASP's mixer (BRMIX).", "definitions": "A positive shift is to a higher binding energy. It's that between two peaks of one sample, with one Fermi level, in the limit of few defects. A defect that moves the Fermi level also moves all the peaks together, which isn't counted. A charged defect's own potential is counted, with no screening by free carriers or by a nearby defect of the other sign. The initial-state part is from the Kohn–Sham core level in the ground state, and the screening part is the rest, which is negative where the electrons screen the hole better than at the reference. The final state is the one that an SCF with a closed shell reached, and there are no satellites, widths or intensities. Few atoms lie beside a dilute defect, so a shift doesn't show that its peak could be seen. A small v is a vacancy.", "lab_check": "This method missed its lab check, whose mark was a mean miss of 25%. On 36 shifts of a host's atom with one or two known bonds changed, r²SCAN's mean miss was 0.63 eV, or 56% of the measured shifts' mean size (59% in HSE06 and 52% in PBEsol). Of the 34 that were measured at 0.3 eV or more, it gave 33 the right sign and 1 almost no shift, but it gave the smaller shift of Si–H in silicon the wrong sign. All are lines of O, C, Si, Ge or As, so no metal's line was checked, and none was measured at a lone defect in a bulk crystal. They are of the same bond at a surface, at an interface or in a film, where its strain, screening and charge differ. Our shift was too large in 13 of the 14 where our defect was charged (mostly O–H), and too small in 15 of the 22 where it was neutral. On 6 shifts between two forms of a guest, mostly in heavily doped or implanted samples, r²SCAN's mean miss was 2.55 eV (89%), with every sign right. Most of that miss is from two shifts in SiO₂ between forms of opposite charge, which it made about 2.5 times too large.", "known_error": "In our tests in r²SCAN, a cell about twice as large moved 35 shifts at 16 charged defects by a mean 0.02 eV (1.5% of their mean size) and at most 0.08, and 12 shifts at 6 neutral ones by a mean 0.04 eV (6%) and at most 0.15, at a deep defect in silicon. A cutoff of 600 eV with harder PAW files for the light elements moved 20 shifts by a mean 0.01 eV (0.7%). Like atoms' core levels in the perfect cells differ by up to 0.04 eV, and mostly by under 0.01, so a shift of under 0.1 eV means little. Searching 61 defects again, with three times the random moves, found a lower state at 7 of their 183 stable charges (4%).", "notes": ["In our tests on a few gas molecules, the frozen core of this PAW file for Al put two Al 2p shifts a mean 0.15 eV (12%) off all-electron ΔSCF's in PySCF."], "lines": [{"line": "Al 2p", "atom": "Al1", "which": "the defect's own Al", "neighbours_in_r²SCAN": "5 O at 1.82 to 2.02 Å", "Bader_charge_in_r²SCAN_e": 2.5, "against": "the line of Al_Zr(-1) in the same crystal", "shift_eV": {"r²SCAN": 0.33, "HSE06": 0.36, "PBEsol": 0.33}, "agreement_between_methods": "The three methods agree on the sign. They span 0.03 eV, or 9% of their mean size.", "parts_in_r²SCAN_eV": {"initial_state": 0.31, "screening": 0.02}, "alignment_and_images_included_in_r²SCAN_eV": 0.29, "reference_sites_in_r²SCAN": [{"neighbours": "6 O at 1.86 to 2.14 Å", "Bader_charge_e": 2.52}]}, {"line": "O 1s", "atom": "O4", "which": "the O whose bonds the defect changes most, or one of several such, which is on or near a site of its own, 1.9 Å from the nearest part of the defect", "neighbours_in_r²SCAN": "1 Al at 1.92 Å and 2 Zr at 2.05 to 2.09 Å", "Bader_charge_in_r²SCAN_e": -1.41, "against": "the line of O on the same kind of site in the perfect crystal", "shift_eV": {"r²SCAN": 0.34, "HSE06": 0.34, "PBEsol": 0.31}, "shift_from_the_mean_line_of_all_its_sites_eV": {"r²SCAN": 0.12, "HSE06": 0.09, "PBEsol": 0.09}, "agreement_between_methods": "The three methods agree on the sign. They span 0.03 eV, or 9% of their mean size.", "parts_in_r²SCAN_eV": {"initial_state": 0.19, "screening": 0.15}, "alignment_and_images_included_in_r²SCAN_eV": 0.04, "reference_sites_in_r²SCAN": [{"share": 0.5, "neighbours": "4 Zr at 2.15 to 2.27 Å", "Bader_charge_e": -1.36, "shift_from_the_mean_eV": 0.22}, {"is_this_atom's": true, "share": 0.5, "neighbours": "3 Zr at 2.05 to 2.16 Å", "Bader_charge_e": -1.3, "shift_from_the_mean_eV": -0.22}]}, {"line": "Zr 3d", "atom": "Zr7", "which": "the Zr whose bonds the defect changes most, or one of several such, which is on or near a site of its own, 2.3 Å from the nearest part of the defect", "neighbours_in_r²SCAN": "6 O at 2.04 to 2.22 Å", "Bader_charge_in_r²SCAN_e": 2.6, "against": "the line of Zr in the perfect crystal", "shift_eV": {"r²SCAN": 0.33, "HSE06": 0.37, "PBEsol": 0.32}, "agreement_between_methods": "The three methods agree on the sign. They span 0.05 eV, or 15% of their mean size.", "parts_in_r²SCAN_eV": {"initial_state": 0.33, "screening": 0.0}, "alignment_and_images_included_in_r²SCAN_eV": 0.03, "reference_sites_in_r²SCAN": [{"neighbours": "7 O at 2.05 to 2.27 Å", "Bader_charge_e": 2.66}]}], "structure_in_r²SCAN": {"shape": "One Al lies 0.53 Å from a 7-fold site of Zr, with 5 O at 1.82 to 2.02 Å. A 3-fold site of O is empty, 2.53 Å from the Al. The empty site of O is of kind 2 of 2, which has 3 Zr at 2.05 to 2.16 Å in the perfect crystal.", "largest_force_eV_per_Å": 0.04, "triplet_above_the_closed_shell_at_this_structure_and_k_point_eV": 4.14, "nearest_and_most_shifted_atoms": {"columns": "atom, x, y and z (Å from the defect's middle), Bader charge (e), and initial-state shift (eV; Al 2p, O 1s and Zr 3d) from its own site in the perfect crystal, or for one of the defect's own atoms from its reference", "rows": ["Al1 0.644 0.953 -0.527 +2.50 +0.31", "O2 1.618 2.160 -1.485 -1.45 +0.18", "O3 -1.066 1.660 -0.452 -1.41 -0.03", "O4 -0.245 -0.154 -1.814 -1.41 +0.19", "O5 1.242 1.910 1.043 -1.44 -0.06", "O6 2.064 -0.379 -1.069 -1.44 -0.19", "Zr7 -2.571 -2.137 0.204 +2.60 +0.33", "Zr8 0.158 -1.704 2.605 +2.62 +0.04", "O9 1.487 -0.621 1.519 -1.34 +0.01", "O10 -1.589 -2.642 2.000 -1.33 +0.42", "O11 -1.158 -3.415 -0.522 -1.31 +0.30", "O12 -1.077 -0.142 3.118 -1.31 +0.18", "O13 -3.038 -0.593 -1.142 -1.36 +0.30", "O14 1.154 -3.193 1.256 -1.36 +0.12", "O15 -3.449 -0.521 1.453 -1.36 +0.23", "Zr16 -1.910 0.987 -2.356 +2.66 +0.19", "O17 -3.988 -3.203 1.214 -1.33 +0.48", "O18 -3.564 -3.137 -1.401 -1.35 +0.38", "O19 0.810 -3.134 3.910 -1.34 +0.38", "Zr20 -2.782 -4.215 2.863 +2.67 +0.39"]}, "references": {"Al_Zr(-1)": "One Al lies on a 7-fold site of Zr, with 6 O at 1.86 to 2.14 Å."}, "primitive_cell_Å": ["5.1534 0.0000 -0.0098", "0.0000 5.2249 0.0000", "-0.8617 0.0000 5.2606"], "supercell_matrix": [[-1, -2, -1], [1, -2, 1], [-2, 1, 1]], "nearest_image_Å": 12.5}, "run_times": ["r²SCAN relaxation in VASP, with core levels and a triplet's single point, 2 runs (143 to 144 atoms): 822 to 1,311 s each on 16 vCPUs (AMD EPYC).", "r²SCAN relaxation of the perfect cell in VASP, with core levels and Bader charges (144 atoms): 405 s on 16 vCPUs (AMD EPYC).", "r²SCAN single point in VASP, and its Bader charges in critic2, 3 runs (143 to 144 atoms): 170 to 312 s each on 16 vCPUs (AMD EPYC).", "r²SCAN single points without a core hole and with each, in VASP, from a semilocal warm-up, 4 runs (143 to 144 atoms): 380 to 1,043 s each on 16 vCPUs (AMD EPYC).", "HSE06 single point without a core hole, in VASP, from a semilocal warm-up, 3 runs (143 to 144 atoms): 1,295 to 1,351 s each on 16 vCPUs (AMD EPYC).", "HSE06 single point with a core hole, in VASP, from a semilocal warm-up, 7 runs (143 to 144 atoms): 864 to 1,271 s each on 16 vCPUs (AMD EPYC, Intel Xeon).", "PBEsol single points without a core hole and with each, in VASP, from a semilocal warm-up, 4 runs (143 to 144 atoms): 235 to 523 s each on 16 vCPUs (AMD EPYC).", "PBEsol single point without a core hole, in VASP, from a semilocal warm-up (144 atoms): 140 s on 16 vCPUs (AMD EPYC)."]}